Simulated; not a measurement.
{"formula": "Na4Ag3PbF12", "space_group": "Im-3", "property": "relaxed structure and formation energy", "method": {"name": "r²SCAN", "program": "our DFT code", "known_error": "On oxides and halides in our tests, it missed measured formation enthalpies by 0.07 eV per atom and volumes by 1% on average. Its competing phases and elements may have used any of our builds. Put on one zero, their energies agreed within 0.13 meV per atom in nine of ten, but about one magnetic run in fifty ended in another state."}, "notes": ["A learned potential took the relaxation's first steps, and DFT finished it. No distortion of lower symmetry was looked for, except any that an order of spins or orbitals brings, so the crystal may be unstable against one.", "The values with spin–orbit coupling rest on a further run, with no atom moved and the spins started along c. All the others leave it out. In our tests on six compounds, our DFT code and VASP differed by 0.01 eV per atom on average in the coupling's effect on the formation energy.", "The hull is built from a list of measured and predicted phases of these elements, in the same method. Most of those were relaxed by a learned potential and then loosely by DFT, which in a few left the potential's cell as it was.", "In our tests the cohesive energies of 22 transition metals missed by 0.4 eV per atom on average, and a compound carries its elements' errors in proportion.", "Without spin–orbit coupling, which lowers free atoms of Tl, Pb, Bi and Po, the cohesive energy is too high.", "The formation energy is relative to bcc Na, fcc Ag, fcc Pb and F₂ molecules.", "Our list of phases has no other structure of this formula, so none was compared.", "r²SCAN can choose the wrong magnetic order, or give one to a crystal that really has none."], "caution": "Some of these results are doubtful; see the notes after them.", "structure": {"cell": {"a": 8.169}, "sites": [["Na", "8c", 0.25, 0.25, 0.25], ["Ag", "6b", 0, 0.5, 0.5], ["Pb", "2a", 0, 0, 0], ["F", "24g", 0, 0.1641, 0.3036]], "relaxed_in": "r²SCAN", "before_relaxation": {"source": "a calculated one from the Alexandria database", "space_group": "Im-3", "cell": {"a": 8.351}, "sites": [["Na", "8c", 0.25, 0.25, 0.25], ["Ag", "6b", 0, 0.5, 0.5], ["Pb", "2a", 0, 0, 0], ["F", "24g", 0, 0.1622, 0.3033]]}}, "values": {"formation_energy_eV_per_atom": -2.162, "energy_above_hull_meV_per_atom": 26, "cohesive_energy_eV_per_atom": 3.48, "band_gap_eV": 1.34, "gap_is_direct": false, "least_direct_gap_eV": 2.03, "density_g_per_cm3": 5.18, "volume_Å3_per_atom": 13.63, "magnetic_order": "ferromagnetic", "kind_of_order_is_decided_in_this_method": false, "net_moment_μB_per_formula_unit": 3.0, "formation_energy_with_spin_orbit_eV_per_atom": -2.143, "band_gap_with_spin_orbit_eV": 1.31, "dimensions_of_bonding": 3, "is_polar": false, "nearest_neighbours_Å": {"Ag–F": 2.09, "Na–F": 2.2, "Pb–F": 2.82}, "neighbours": {"Na": "6 F at 2.20 Å [NaF₆ octahedron]", "Ag": "4 F at 2.09 Å [AgF₄ square, angles 80 to 100°]", "Pb": "12 F at 2.82 Å [PbF₁₂ icosahedron]", "F": "1 Ag at 2.09 Å, 2 Na at 2.20 Å and 1 Pb at 2.82 Å"}, "shortest_distances_of_other_pairs_Å": {"Na–Ag": 3.54, "Na–Pb": 3.54}, "lowest_mixture_of_other_formulas": [{"formula": "Na2PbF6", "space_group": "P4_2/mnm", "share_of_atoms": 0.45, "formation_energy_eV_per_atom": -2.577, "structure_is_by_analogy": true}, {"formula": "Na2AgF4", "space_group": "P2_1/c", "share_of_atoms": 0.35, "formation_energy_eV_per_atom": -2.275, "structure_is_from": "the Materials Project"}, {"formula": "AgF", "space_group": "P6_3/mmc", "share_of_atoms": 0.2, "formation_energy_eV_per_atom": -1.159, "structure_is_from": "our own calculations"}], "energy_above_that_mixture_meV_per_atom": 26}, "notes_on_the_results": {"notes": ["Through its 6 F, Na shares faces with 2 Pb, and corners with 6 Na (Na–F–Na 136°) and 6 Ag. Through its 4 F, Ag shares edges with 2 Pb, and corners with 8 Na. Through its 12 F, Pb shares faces with 8 Na, and edges with 6 Ag.", "The AgF in the mixture lies 20 meV per atom below a measured form, which is in space group Fm-3m (COD 9008598).", "The magnetic order is undecided, since the lowest states are too close to rank with confidence.", "The band gap runs from the top of the valence bands at H in the majority spin to the bottom of the conduction bands at N in the other. The least direct gap within one spin lies at Γ.", "Without a U, the gap in r²SCAN of a compound with moments on an open d shell can be several times too narrow."]}, "run_times": {"relaxation_and_ground_state": ["The learned potential PET-MAD, first guess at the structure, which DFT may not use (20 atoms): 17 s on 4 vCPUs (AMD EPYC).", "Our DFT code, r²SCAN single point, 7 runs: from 4 s (20 atoms, 3×3×3 k-mesh, light settings) to 14 s (40 atoms, 16 k-points, spin-polarised, light settings) on 4 vCPUs (AMD EPYC), summing to 52 s.", "Our DFT code, r²SCAN single point, 3 runs (spin-polarised): from 8 s to 25 s (both of those: 20 atoms, 6×6×6 k-mesh) on 16 vCPUs (Intel Xeon), summing to 46 s.", "Our DFT code, r²SCAN relaxation (20 atoms, 32 k-points, spin-polarised, 6 steps): 10 s on 16 vCPUs (Intel Xeon).", "Our DFT code, r²SCAN single point with band energies, 2 runs (20 atoms, 6×6×6 k-mesh, spin-polarised): 7 s (bands at 23 k-points) and 18 s (bands at 15 k-points) on 16 vCPUs.", "Our DFT code, r²SCAN single point with band energies (20 atoms, 3×3×3 k-mesh, bands at 12 k-points, spin-polarised): 7 s on 4 vCPUs (AMD EPYC).", "Our DFT code, r²SCAN+SOC single point with band energies (20 atoms, 3×3×3 k-mesh, bands at 12 k-points): 42 s on 16 vCPUs (Intel Xeon).", "Together these used 38 vCPU-minutes."]}}